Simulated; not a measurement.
{"formula": "Cu3SbSe3", "space_group": "Pnma", "property": "an insulator's quasiparticle gap, with spin–orbit coupling", "method": {"name": "G₀W₀ with spin–orbit coupling, starting from the crystal as relaxed in r²SCAN", "program": "dft", "run_in": "G₀W₀ with spin–orbit coupling", "as_run": ["G₀W₀ from r²SCAN, by the DFT code, on the structure that r²SCAN relaxed in the DFT code, with the screening's full dependence on frequency and without phonons. Each band edge is then moved as spin–orbit coupling moves it in r²SCAN."], "by_quantity": ["band gap, least direct gap: G₀W₀ from r²SCAN, plus r²SCAN's shift by spin–orbit coupling"], "in_general": "One step of many-body perturbation theory corrects the band edges, usually r²SCAN's. With elements beyond Ni, each then moves as spin–orbit coupling moves it in r²SCAN. Excitons and phonons are left out. On 23 heavy-atom crystals it missed measured gaps by 0.2 eV on average and 0.9 at worst, mostly too wide. Beyond those, CsF's was 0.8 too narrow. Those tests extrapolated the basis, where this calculation takes the DFT code's correction for it, and their errors needn't hold where compact d or f levels form a band edge. The DFT code calculates the quasiparticle levels, and r²SCAN's with and without the coupling. Our own scripts extrapolate the first in k-points, apply the DFT code's correction for the incomplete basis, interpolate them onto the crystal's denser bands, and add the coupling's effect.", "caveats": ["No parameter was fitted to measurement, but r²SCAN is G₀W₀'s usual start here because it came nearest to measured gaps in tests, which may have included this crystal."]}, "notes": ["G₀W₀ from r²SCAN, by the DFT code, on the structure that r²SCAN relaxed in the DFT code, with the screening's full dependence on frequency and without phonons. Each band edge is then moved as spin–orbit coupling moves it in r²SCAN."], "caution": "Some of these results are doubtful; see the notes after them.", "structure": {"cell": {"a": 8.017, "b": 10.604, "c": 6.829}, "sites": [["Cu", "4c", 0.209, 0.25, 0.0532], ["Cu", "8d", 0.1034, 0.0508, 0.2269], ["Sb", "4c", 0.2472, 0.25, 0.6165], ["Se", "4c", 0.0089, 0.25, 0.3555], ["Se", "8d", 0.1576, 0.0598, 0.8449]], "relaxed_in": "r²SCAN", "starting_structure": "a measured one from the Crystallography Open Database"}, "values": {"band_gap_by_G₀W₀_plus_r²SCAN's_shift_by_spin–orbit_coupling_in_eV": 1.27, "least_direct_gap_by_G₀W₀_plus_r²SCAN's_shift_by_spin–orbit_coupling_in_eV": 1.4, "excess_of_the_least_direct_gap_over_the_band_gap_by_G₀W₀_plus_r²SCAN's_shift_by_spin–orbit_coupling_in_eV": 0.13}, "notes_on_the_results": {"notes": ["Band gap in G₀W₀, with spin–orbit coupling: 1.27 eV, indirect, from Γ to the zone-boundary point k = (0, 0.5, 0.5). The least direct gap is 1.40 eV, at a point near k = (0.16, 0, 0). Here k is in the reciprocal axes of the conventional cell. Without the coupling the band gap is 1.29 eV. The steps and the error that follow are of that gap.", "In r²SCAN, G₀W₀'s two edge states lie 0.73 eV apart. The quasiparticles' weights Z are 0.71 at the top and 0.76 at the bottom.", "Convergence: 12 k-points, with the screening and the empty bands cut off at 100 eV, give an unconverged 0.86 eV between the final edge states. Extrapolating the mesh, from 4 and 12 points, changes that by +0.01 eV. The DFT code's own correction for the incomplete basis, taken from two further runs on that finer mesh, one without it and one with it and with the program's own choice of bands and screening cutoff, changes those states' separation by +0.42 eV. An edge lies between the mesh's points, where the correction is interpolated. The numerical error is about ±0.25 eV, mostly from the basis. That error's share from the basis isn't measured for this crystal, but is taken as 40% of the correction, and at least 0.25 eV.", "The compact d levels of Cu converge very slowly with the basis in GW, so where they form a band edge, the gap rests on the DFT code's correction for that basis, and may be off by a few tenths of an eV."], "on_the_method": {"caveats": ["The compact d levels of Cu converge very slowly with the basis in GW, so where they form a band edge, the gap rests on the DFT code's correction for that basis, and may be off by a few tenths of an eV.", "An edge lies between the mesh's points, where the correction is interpolated. The numerical error is about ±0.25 eV, mostly from the basis. That error's share from the basis isn't measured for this crystal, but is taken as 40% of the correction, and at least 0.25 eV."], "uncertainty_of_the_calculation": {"band gap": "0.25 eV"}}}, "run_times": {"this_calculation": ["G₀W₀@r²SCAN quasiparticle energies with their ground state (28 atoms, 4 k-points, 1,558 bands, 100 eV screening cutoff): 29 s on 16 vCPUs (AMD EPYC).", "G₀W₀@r²SCAN quasiparticle energies with their ground state (28 atoms, 12 k-points, 1,558 bands, 100 eV screening cutoff): 41 s on 60 vCPUs (AMD EPYC).", "G₀W₀@r²SCAN quasiparticle energies without the basis correction, with their ground state (28 atoms, 12 k-points, 1,558 bands, 100 eV screening cutoff): 2.8 min on 16 vCPUs (Intel Xeon).", "G₀W₀@r²SCAN quasiparticle energies with the basis correction, with their ground state (28 atoms, 12 k-points, 1,035 bands, 100 eV screening cutoff): 74 s on 16 vCPUs (Intel Xeon).", "r²SCAN single point with band energies, 2 runs (28 atoms, 54 k-points): 10 s (bands at 1 k-point) and 19 s (bands at 4 k-points) on 16 vCPUs (AMD EPYC).", "r²SCAN+SOC single point with band energies (28 atoms, 24 k-points, with a search for the band edges over many further k-points): 66 s on 16 vCPUs (AMD EPYC).", "Together these used 2.3 vCPU-hours."]}}